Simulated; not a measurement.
{"formula": "Ca2Rh2O7", "space_group": "Fd-3m", "property": "optical response and colour of a metal", "method": {"name": "r²SCAN", "program": "dft", "known_error": "In our tests on 21 metals, its reflectance near 633 nm missed the measured one by 4 percentage points in the median, but by 19 to 28 in copper, TiN and AuAl₂, and in an earlier test by 38 in VN."}, "notes": ["The spectrum is that of independent particles, without local fields or spin–orbit coupling. The free electrons' damping isn't calculated, but taken as 0.1 eV. The transitions between bands are smeared by 0.1 eV, and their lifetimes, which would smooth peaks and dips, are left out.", "A reflectance is a flat surface's at normal incidence, and the colour is that of its mirror reflection in daylight. They and ε are means over polarisations. The film is free-standing and has that mean ε, and the sunlight is AM1.5G. The sphere is far smaller than the wavelength, and a value for a range is a mean over photon energy. The dip is the lowest clear local minimum from 390 to 750 nm, and its place is only rough.", "These are the figures of the magnetic order that is given, and can change much with that order. The plasma energy and colour can be far off if the moments are false.", "The lowest plasmon is taken as the first energy at which ε₁ rises through zero with an ε₂ under 2, or under 5 if that zero is sharp. The strongest peak of energy loss can lie far higher. Over 8 eV ε₁ often grazes zero, so the plasmon can be many eV wide, and another zero could have counted. Its energy hasn't been tested against measurement.", "The remaining notes are on the crystal's structure and ground state.", "Without a U, r²SCAN can turn an insulating oxide or halide with moments into a metal.", "r²SCAN can give a metal moments that are too large, or that the real one lacks, and can choose the wrong order."], "caution": "The crystal's structure or ground state is in some doubt; see the notes after the results.", "structure": {"origin_choice": 2, "cell": {"a": 10.176}, "sites": [["Ca", "16c", 0, 0, 0], ["Rh", "16d", 0.5, 0.5, 0.5], ["O", "8a", 0.125, 0.125, 0.125], ["O", "48f", 0.4265, 0.125, 0.125]], "relaxed_in": "r²SCAN", "starting_structure": "a calculated one from the Alexandria database"}, "values": {"unscreened_plasma_energy_of_free_electrons_eV": 1.51, "lowest_plasmon_eV": 11.68, "interband_onset_eV": null, "reflectance_percent": {"450 nm": 22, "550 nm": 12, "633 nm": 15, "650 nm": 17}, "permittivity_at_633_nm": {"ε1": 1.3, "ε2": 2.7}, "dip_in_reflectance": {"wavelength_nm": 580, "reflectance_percent": 11}, "interband_ε2": {"0.5 eV": 37, "0.75 eV": 16, "1 eV": 11, "1.25 eV": 8.7, "1.5 eV": 4.6, "2 eV": 2.5, "3 eV": 5.5, "5 eV": 4.4}, "colour_CIELAB": {"L*": 43, "a*": 10, "b*": -18, "C*": 20}, "sunlight_absorbed_by_an_opaque_piece_percent": 65, "daylight_through_a_10_nm_film_percent": 79, "absorption_of_a_small_sphere_in_water_um2_per_um3": {"400 to 700 nm": 11, "700 to 1350 nm": 20}, "mean_interband_ε2_from_800_to_2500_nm": 13}, "ground_state": {"method": "r²SCAN", "program": "dft", "energy_above_hull_meV_per_atom": 52, "magnetic_order": "ferromagnetic"}, "notes_on_the_results": {"notes": ["The mean ε₁ first rises through zero at 1.70 eV, but with an ε₂ of 3.6 that is too damped to count as a plasmon. With such a loss a zero counts only if its width is under a fifth of its energy, and this one's width is 1.01 eV. The lowest zero that is sharp, or has little loss, is the plasmon at 11.68 eV.", "Up to 8 eV, the mean ε₂ of the transitions between bands has a local peak of 7.6 at 3.7 eV. It is already over 1 at 0.3 eV, the lowest energy that is looked at, so no onset is given. A clear window, in which it stays under 1 just above the plasmon, is looked for only where the plasmon lies under 5 eV.", "Between 0.5 and 5 eV, a small sphere of it in water absorbs with its most prominent peak at 1.54 eV, where its cross-section for each volume is 34 μm² per μm³ and ε is −1.8 + 4.2i. By 5 eV that cross-section has risen further, to 73. The sphere's plasmon needs ε₁ near −3.5 and a small ε₂.", "The remaining notes are on the crystal's structure and ground state.", "The Rh ions lie on a symmetry axis and, by a rough count from the net moment, may have their d level partly filled. Uniform strains that split it led to no clearly lower state, but no run started from a Jahn–Teller distortion that alternates from ion to ion. So r²SCAN could have missed a gap that needs such a distortion, or an order of the orbitals or charges.", "The ground state leaves out spin–orbit coupling, which is strong on Rh, and can change or remove the moments, and with them the order and any gap."]}, "run_times": {"this_property": ["r²SCAN single point with independent-particle optics (22 atoms, 8×8×8 k-mesh, 225 bands, k·p interpolation between the k-points, spin-polarised): 51 s on 16 vCPUs (AMD EPYC)."]}}